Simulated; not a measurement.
{"film": "amorphous In₂O₃", "defect": "one added H", "method": "Plane-wave PAW DFT in VASP 6.6.1, with the potentials In_d, Ga_d_GW, Zn, O and H, at 450 eV, in a periodic amorphous cell of about 72 metal atoms, made self-consistent at the one k-point (¼, ¼, ¼). Each run begins with a rough one in PBEsol, which in a charged cell gives a BRMIX warning, as it starts from neutral atoms. Every run is a single point at a structure that r²SCAN relaxed in our DFT code, in a cell that a learned potential had quenched. A defect's structure is a minimum from a search about one site. It needn't be the lowest there, nor its charge the stable one. The cell has one defect for about 100 O, and a uniform background cancels any charge. Its O are matched to the perfect film's by the least movement, which also names any vacant site, and a distance from the defect is from the nearest of that site and its H. r²SCAN and LAK are meta-GGAs, and HSE06 is a screened hybrid. A shift is a core electron's binding energy, as XPS sees it, less its element's mean in the perfect cell. An initial-state shift has no hole, and is that of the depth of r²SCAN's 1s level, for the metals too. A shift with the hole comes from the cost in total energy of taking an electron from one atom's O 1s, In 3d, Ga 2p or Zn 2p shell and out of the cell, while the valence electrons relax, without spin, and the atoms and the other core electrons are held. That cost less the 1s level's depth is set against its mean over eight O, or two atoms of that metal, drawn at random from the perfect cell, and the difference is added to the initial-state shift. A defect's cell is aligned with the perfect one on the levels of the half of the atoms that lie furthest from the defect. The atoms described are any hydroxyl's O, the nearest metal to any H on metal and, where electrons are trapped, the nearby metal or pair of metals whose spheres gain most s electrons in r²SCAN. Beside an H, those must also match the metals that hold the electrons in our DFT code. If that leaves no O or no metal, the most changed one is added, which is that within 4 Å whose 1s level the defect moves most, up or down. In, Ga and Zn count as bonded to O within 2.65, 2.35 and 2.5 Å, and to H within 2.45, 2.2 and 2.25, and H to O within 1.3.", "film's_making": "The film is modelled by 7 cubic, periodic and stoichiometric cells of 180 atoms, with no surface and no hydrogen of their own. A learned potential cooled each from a melt, at 30 K/ps from 1,900 to 700 K, at no pressure. Most compositions were cooled more slowly, but those like this one then tend to crystallise. 5 more of this film's cells were dropped for beginning to crystallise. r²SCAN relaxed the cells to zero pressure, though a cube keeps a shear stress of about 1 GPa, and aged them: it put a vacancy (neutral, and +2) or a proton at each O, or a hydride beside each metal atom, relaxed, undid that and relaxed again, and kept any form that was over 0.04 eV lower with no O–O or metal–metal bond. A wider search can still find lower ones. A sputtered or ALD film isn't made so, and its structure may differ.", "known_errors": "An initial-state shift can have the wrong sign beside a defect: in our first 450 or so defects, r²SCAN's hole added 0.4 to 1.0 eV at a hydroxyl, and took 0.3 to 1.0 eV from a metal with trapped electrons, 0.2 ± 0.1 from a hydride's metal and 0.1 ± 0.2 from an O beside a vacancy. Beside a charged defect that was alone, with no free carriers, the shifts would be roughly 0.2 eV higher for each positive charge and lower for each negative one, which can be 100% of them, and that isn't added. The few drawn atoms leave the zero of the shifts with a hole unsure by about 0.04 eV, or 8% of a shift of 0.5 eV. In five defects' cells, a cutoff of 600 eV or four k-points moved r²SCAN's shifts by at most 0.01 eV, or 2% of their mean size. Between gases, such shifts were within about 5% of those of PySCF with all electrons, though each metal had only two or three gases. No larger cell was tried, and no second code has repeated a film.", "lab_check": "Against hydroxyls' measured O 1s shifts in eight crystalline hydroxides and oxyhydroxides, r²SCAN's were 14% (0.16 eV) off on average, mostly too small, which passes our bar of 25%. LAK's and HSE06's were 12% off. In amorphous InGaZnO₄, ZnGa₂O₄ and ZnAl₂O₄, seven separations of O 1s from a metal's line, less the same in that metal's own oxide, were 92% (0.23 eV) off in r²SCAN, which misses that bar, though the sources themselves scatter by 0.1 to 0.3 eV. The shifts of metal–metal bonds in GaSe and InSe had the right sign and were 33% too small, but are too few for a test. No shift at a vacancy or a hydride was checked.", "series": "XPS shifts: added H atoms in amorphous In₂O₃", "cell": {"name": "cell 7, site 157", "atoms_with_no_defect": "In72 O108", "side_Å": 13.59, "film's_density_g/cm³": 6.77}, "charge": "−1", "hydrogen_is": "a hydroxyl", "atoms_within_4_Å_of_the_defect_or_described_below,_by_their_numbers_in_this_cell,_xyz_in_Å": "H 180: 0.00 0.00 0.00; O 96: 0.97 0.06 -0.16; O 157: -1.79 -0.18 0.52; In 24: 1.09 -2.29 0.22; In 48: 1.53 1.84 1.06; O 168: 0.66 -2.01 -1.76; In 66: 0.73 -0.20 -2.72; O 148: 0.16 -1.96 2.04; In 50: -1.63 1.69 1.68; O 103: -0.19 2.87 0.40; O 79: 0.24 1.22 2.68; In 56: -1.11 2.32 -1.55; In 25: -2.51 -1.73 1.67; O 122: 2.85 0.37 2.04; O 83: -2.80 2.21 -0.10; In 26: 1.33 -0.54 3.27; In 35: -3.70 0.30 -0.45; O 169: 2.59 2.78 -0.56", "about_this_form": ["A wider search in r²SCAN has since found a lower form at this site and charge.", "In r²SCAN this form's highest filled level lies over the conduction edge or within 0.3 eV of it, so in a larger cell the band may take its electrons.", "Its H is bonded as at charge +1, and metals nearby trap the two further electrons. Except in Ga-rich films with no In, such forms nearly always lie over their site's form at +1 in HSE06, even with the Fermi level at the conduction edge.", "The film doesn't go back once this defect is undone, so its changes include a lasting rearrangement."], "atoms": [{"line": "O 1s of atom 96", "is": "a hydroxyl's O", "neighbours_(and_how_many_O_each_metal_has)": "In at 2.23 Å (6 O), In at 2.38 Å (5 O), In at 2.59 Å (5 O); H at 0.986 Å", "from_the_defect_Å": 0.99, "in_the_perfect_film": "In at 2.07 Å (5 O), In at 2.08 Å (5 O), In at 2.22 Å (6 O)", "moved_from_there_Å": 3.0, "initial-state_shift_in_r²SCAN_eV": 0.32, "of_which_the_change_from_the_perfect_film_eV": 0.78, "shift_with_the_hole_eV": {"r²SCAN": 0.77, "LAK": 0.88, "HSE06": 0.7}}, {"line": "In 3d of atom 56", "is": "a metal with a share of the trapped electrons", "neighbours": "O at 2.22, 2.23, 2.23 and 2.33 Å; nearest metal In at 3.33 Å", "from_the_defect_Å": 3.0, "in_the_perfect_film": "O at 2.07, 2.12, 2.14, 2.19 and 2.24 Å; nearest metal In at 3.30 Å", "moved_from_there_Å": 0.17, "s_electrons_gained_in_r²SCAN": 0.16, "initial-state_shift_in_r²SCAN_eV": 0.5, "of_which_the_change_from_the_perfect_film_eV": 0.39, "shift_with_the_hole_eV": {"r²SCAN": -0.48, "LAK": -0.48, "HSE06": -0.61}}], "other_atoms_within_4_Å": {"columns": "the atom (and its neighbours), its distance from the defect in Å, its initial-state shift in r²SCAN, and the change in that from the perfect film, in eV", "rows": ["O 157 (In3) 1.88 -0.14 0.29", "In 24 (5 O, was 4 O) 2.54 0.17 -0.17", "In 48 (6 O) 2.62 -0.20 -0.43", "O 168 (In3) 2.75 -0.22 -0.19", "In 66 (5 O) 2.83 0.17 0.57", "O 148 (In3) 2.83 0.19 -0.02", "In 50 (6 O) 2.89 -0.21 0.10", "O 103 (In4) 2.90 0.14 -0.09", "O 79 (In3) 2.95 -0.44 -0.07", "In 25 (4 O) 3.47 0.18 0.12", "O 122 (In4) 3.52 0.46 -0.12", "O 83 (In4) 3.57 -0.18 0.07", "In 26 (5 O) 3.57 0.25 0.07", "In 35 (5 O) 3.74 -0.01 0.20", "O 169 (In4) 3.84 0.22 -0.03"]}, "initial-state_shifts_in_r²SCAN_of_the_cell's_107_O_other_than_a_hydroxyl's": {"mean_change_from_the_perfect_film_of_the_8_within_4_Å_eV": -0.02, "greatest_eV": {"here": 0.69, "at_the_same_sites_in_the_perfect_film": 0.82}, "number_over_+0.8_eV": {"here": 0, "at_the_same_sites_in_the_perfect_film": 1}}, "rough_addition_to_the_shifts_beside_the_defect_if_it_were_alone,_with_no_background_or_free_carriers,_as_a_point_charge_in_the_film's_calculated_static_permittivity_eV": -0.16, "mean_seconds_for_one_hole_on_16_vCPUs,_with_the_last_two_starting_from_r²SCAN's_orbitals": {"the start in PBEsol": 284, "r²SCAN": 444, "LAK": 676, "HSE06": 2644}, "run_times": ["r²SCAN ground state, with core levels and field gradients, in VASP, 2 runs (180 to 181 atoms): 506 to 636 s each on 16 vCPUs (Intel Xeon).", "single points with a core hole in r²SCAN, then LAK, then HSE06, in VASP, 2 runs (181 atoms): 3,393 to 4,704 s each on 16 vCPUs (AMD EPYC).", "LAK ground state, with core levels and field gradients, in VASP (181 atoms): 728 s on 16 vCPUs (Intel Xeon).", "HSE06 ground state, with core levels and field gradients, in VASP (181 atoms): 2,691 s on 16 vCPUs (Intel Xeon)."]}